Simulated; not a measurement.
{"material": "Rh(111) on HfSiO₄(100) (zircon structure)", "family": "metal films on oxides and halides", "design": {"metal": "Rh(111)", "substrate": "HfSiO4(100)"}, "interface": "Rh(111) on HfSiO₄(100) (zircon structure)", "metal_structure": "fcc", "model": "A clean film on a clean face, at 0 K. It is strained to a common cell with at least six of its atoms to a layer, and never to a smaller one or a multiple of that, even where the two lattices match, so it usually meets the face at many different sites. The work of adhesion is the work to part them, or twice the metal's surface energy if that is less. The contact angle follows from it by the Young–Dupré equation.", "method": "r²SCAN+rVV10 with PAW at 450 eV, in the DFT code. The learned potential PET-MAD searched for the face's reconstruction and the film's placing, and DFT relaxed the lowest that it found, with the ceramic's lower half held and the film's outer layers rigid. There is no dipole correction. Each material's crystal and surface energy, and an insulator's band edges, were calculated once beforehand, and aren't among this design's timed runs.", "check_against_measurements": {"summary": "The work of adhesion was compared with published wetting, mostly read at second hand (Harding 1970, Ogino 1973, Li 1992, Gladkikh 2015, and others). Nearly all is of liquid drops, whose works were divided by 0.78, the median ratio of the liquids' measured tensions to the calculated surface energies. On 46 pairs, changes were 0.73 J/m² off, against 0.84 for predicting none, but changes of substrate alone were no better than predicting none, and Fe, Co and Ni on silica came out about 1 J/m² too low. So the least change is supported only for a change of metal. A single contact angle, fitted to all pairs, does better, at 0.60. Pairs that reacted in the laboratory were left out, though some are allowed here, such as Ti on MgO. The angle was not scored, and the height and the barrier are unchecked. Three pairs that were found later, on Y₂O₃ and BaTiO₃, were missed by 0.4 to 0.6 J/m², and leave those figures nearly as they are. Only 16 of the listed crystals were compared, so the rest are unchecked, as are films of Sb, Bi and compounds.", "properties": {"work of adhesion": {"bar": "missed, with an error in a change of 0.73 J/m² where at most 0.45 was allowed, and 73% of signs right where 80% were needed", "least_change_taken_as_resolved": "0.8 J/m²"}}, "failed": {"a work of adhesion's change between two substrates": "an error in a change of 0.68 J/m², against a bar of 0.45 and 0.60 for predicting no change"}}, "known_limit": "The work to part is the strained film's, while the metal's surface energy is the unstrained one. The contact angle, the cap on the work of adhesion and any interface energy therefore mix the two, and may be biased where the strain changes the film's area by over 5%, as it does in this cell. The size of that bias wasn't calculated.", "warnings": ["To fit the cell, the film is strained by over 7% in one direction, far more than a thick film would hold. The work to part is that strained film's, while the metal's surface energy, which sets the contact angle and caps the work of adhesion, is the unstrained one."], "work_of_adhesion_J_per_m2": 1.09, "work_to_part_J_per_m2": 1.09, "work_to_part_before_sides_relax_J_per_m2": 1.55, "work_to_part_by_PET_MAD_J_per_m2": 0.53, "contact_angle_degrees": 126, "metal_surface_energy_J_per_m2": 2.67, "ceramic_surface_energy_mean_of_both_faces_J_per_m2": 1.37, "first_layer_above_highest_ceramic_atom_angstrom": 2.03, "first_layer_to_nearest_ceramic_atom": {"Rh–O": {"least_angstrom": 2.06, "mean_angstrom": 2.77}, "Rh–Hf": {"least_angstrom": 2.86, "mean_angstrom": 3.66}, "Rh–Si": {"least_angstrom": 3.21, "mean_angstrom": 3.67}}, "area_angstrom2": 78.3, "film_principal_strains": [-0.0283, -0.0734], "angle_as_laid_between_film_shortest_in_plane_bond_and_face_shortest_repeat_degrees": 10.4, "k_mesh": [4, 2, 1], "electron_barrier_with_HSE06_edges_eV": 3.34, "ceramic_HSE06_gap_on_its_mesh_eV": 7.3, "barrier_range_over_the_middle_atoms_eV": 0.41, "barrier_definition": "The bulk's HSE06 conduction edge, lined up on the electrostatic potential at the slab's middle atoms, less the slab's r²SCAN+rVV10 Fermi level. The range is the span of those atoms' line-ups. That span is between single sites of a thin, relaxed slab, and isn't the mean's error. In 101 test designs the innermost atoms alone moved the mean by at most about 0.25 eV.", "bulk_HSE06_and_r2SCAN_edges_seconds_on_16_CPUs": 36, "structure_relaxed_by_PET_MAD": {"cell_angstrom": [[0.0, 6.567, 0.0], [-11.928, 0.0, 0.0], [0.0, 0.0, 28.705]], "elements": ["O", "O", "O", "O", "Hf", "Hf", "Si", "Si", "O", "O", "O", "O", "Hf", "Hf", "Si", "Si", "O", "O", "O", "O", "O", "O", "O", "O", "O", "O", "O", "O", "Hf", "Hf", "Si", "Si", "O", "O", "O", "O", "Hf", "Hf", "Si", "Si", "O", "O", "O", "O", "O", "O", "O", "O", "O", "O", "O", "O", "Hf", "Hf", "O", "O", "Si", "Si", "O", "O", "Hf", "Hf", "Si", "Si", "O", "O", "O", "O", "O", "O", "O", "O", "Rh", "Rh", "Rh", "Rh", "Rh", "Rh", "Rh", "Rh", "Rh", "Rh", "Rh", "Rh", "Rh", "Rh", "Rh", "Rh", "Rh", "Rh", "Rh", "Rh", "Rh", "Rh", "Rh", "Rh", "Rh", "Rh", "Rh", "Rh", "Rh", "Rh", "Rh", "Rh", "Rh", "Rh", "Rh", "Rh", "Rh", "Rh", "Rh", "Rh", "Rh", "Rh", "Rh", "Rh", "Rh", "Rh", "Rh", "Rh", "Rh", "Rh", "Rh", "Rh", "Rh", "Rh", "Rh", "Rh"], "positions_angstrom": [[-3.484, 1.641, 5.5], [-9.448, 1.641, 5.5], [-2.481, 4.925, 5.5], [-8.445, 4.925, 5.5], [-0.808, 4.925, 6.723], [-6.773, 4.925, 6.723], [-2.275, 1.642, 6.557], [-8.239, 1.642, 6.557], [-1.126, 2.825, 6.553], [-7.09, 2.825, 6.553], [-1.126, 0.458, 6.553], [-7.09, 0.458, 6.553], [-5.156, 1.642, 6.723], [-11.121, 1.642, 6.723], [-3.69, 4.925, 6.557], [-9.654, 4.925, 6.557], [-4.838, 6.108, 6.553], [-10.803, 6.108, 6.553], [-4.839, 3.742, 6.553], [-10.803, 3.742, 6.553], [-3.259, 1.642, 7.901], [-9.224, 1.642, 7.901], [-2.705, 4.925, 7.901], [-8.669, 4.925, 7.901], [-0.346, 4.925, 8.747], [-6.311, 4.925, 8.747], [-5.618, 1.642, 8.747], [-11.582, 1.642, 8.747], [-3.728, 1.642, 9.956], [-9.692, 1.642, 9.956], [-5.218, 4.925, 9.956], [-11.183, 4.925, 9.956], [-4.144, 6.139, 9.956], [-10.108, 6.139, 9.956], [-4.144, 3.711, 9.956], [-10.108, 3.711, 9.956], [-2.236, 4.925, 9.956], [-8.201, 4.925, 9.956], [-0.745, 1.642, 9.956], [-6.71, 1.642, 9.956], [-1.82, 2.856, 9.956], [-7.784, 2.856, 9.956], [-1.82, 0.427, 9.956], [-7.784, 0.427, 9.956], [-0.323, 4.921, 11.192], [-6.288, 4.934, 11.188], [-5.642, 1.649, 11.195], [-11.604, 1.636, 11.187], [-3.311, 1.632, 12.033], [-9.248, 1.647, 12.04], [-2.654, 4.939, 12.038], [-8.642, 4.921, 12.048], [-0.761, 4.921, 13.219], [-6.713, 4.931, 13.261], [-1.146, 2.852, 13.219], [-7.111, 2.845, 13.323], [-2.241, 1.652, 13.263], [-8.197, 1.63, 13.281], [-1.175, 0.426, 13.269], [-7.072, 0.454, 13.293], [-5.199, 1.651, 13.224], [-11.18, 1.638, 13.255], [-3.718, 4.922, 13.276], [-9.693, 4.934, 13.291], [-4.785, 6.147, 13.282], [-10.819, 6.113, 13.292], [-4.816, 3.723, 13.222], [-10.783, 3.723, 13.323], [-3.361, 1.717, 14.427], [-9.35, 1.564, 14.411], [-2.591, 4.868, 14.437], [-8.548, 4.999, 14.428], [-14.541, 8.636, 16.423], [-13.601, 12.895, 16.579], [-12.794, 10.487, 16.623], [-17.083, 9.165, 16.562], [-16.272, 6.774, 16.639], [-15.346, 11.039, 16.433], [-19.561, 9.618, 16.611], [-18.75, 7.232, 16.545], [-17.917, 11.484, 15.991], [-22.235, 10.065, 16.633], [-21.318, 7.765, 16.444], [-20.478, 11.936, 16.476], [-23.876, 8.207, 15.985], [-23.048, 12.447, 16.531], [-14.224, 10.125, 18.785], [-13.354, 7.8, 18.664], [-12.506, 12.018, 18.814], [-16.752, 10.626, 18.67], [-15.92, 8.264, 18.814], [-15.058, 12.482, 18.82], [-19.31, 11.08, 18.758], [-18.468, 8.731, 18.811], [-17.627, 12.939, 18.798], [-21.878, 11.548, 18.795], [-21.027, 9.195, 18.817], [-20.191, 6.844, 18.719], [-23.589, 9.656, 18.818], [-22.735, 7.333, 18.703], [-13.92, 11.567, 21.018], [-13.068, 9.221, 21.018], [-12.216, 6.876, 21.018], [-16.476, 12.036, 21.018], [-15.624, 9.69, 21.018], [-14.772, 7.345, 21.018], [-19.032, 12.505, 21.018], [-18.18, 10.16, 21.018], [-17.328, 7.814, 21.018], [-21.588, 12.974, 21.018], [-20.736, 10.629, 21.018], [-19.884, 8.283, 21.018], [-23.292, 11.098, 21.018], [-22.44, 8.752, 21.018], [-14.488, 8.752, 23.205], [-13.636, 12.974, 23.205], [-12.784, 10.629, 23.205], [-17.044, 9.221, 23.205], [-16.192, 6.876, 23.205], [-15.34, 11.098, 23.205], [-19.6, 9.69, 23.205], [-18.748, 7.345, 23.205], [-17.896, 11.567, 23.205], [-22.156, 10.16, 23.205], [-21.304, 7.814, 23.205], [-20.452, 12.036, 23.205], [-23.861, 8.283, 23.205], [-23.008, 12.505, 23.205]]}, "structure_relaxed_by_DFT": {"cell_angstrom": [[0.0, 6.567, 0.0], [-11.928, 0.0, 0.0], [0.0, 0.0, 28.705]], "elements": ["O", "O", "O", "O", "Hf", "Hf", "Si", "Si", "O", "O", "O", "O", "Hf", "Hf", "Si", "Si", "O", "O", "O", "O", "O", "O", "O", "O", "O", "O", "O", "O", "Hf", "Hf", "Si", "Si", "O", "O", "O", "O", "Hf", "Hf", "Si", "Si", "O", "O", "O", "O", "O", "O", "O", "O", "O", "O", "O", "O", "Hf", "Hf", "O", "O", "Si", "Si", "O", "O", "Hf", "Hf", "Si", "Si", "O", "O", "O", "O", "O", "O", "O", "O", "Rh", "Rh", "Rh", "Rh", "Rh", "Rh", "Rh", "Rh", "Rh", "Rh", "Rh", "Rh", "Rh", "Rh", "Rh", "Rh", "Rh", "Rh", "Rh", "Rh", "Rh", "Rh", "Rh", "Rh", "Rh", "Rh", "Rh", "Rh", "Rh", "Rh", "Rh", "Rh", "Rh", "Rh", "Rh", "Rh", "Rh", "Rh", "Rh", "Rh", "Rh", "Rh", "Rh", "Rh", "Rh", "Rh", "Rh", "Rh", "Rh", "Rh", "Rh", "Rh", "Rh", "Rh", "Rh", "Rh"], "positions_angstrom": [[-3.484, 1.641, 5.5], [-9.448, 1.641, 5.5], [-2.481, 4.925, 5.5], [-8.445, 4.925, 5.5], [-0.808, 4.925, 6.723], [-6.773, 4.925, 6.723], [-2.275, 1.642, 6.557], [-8.239, 1.642, 6.557], [-1.126, 2.825, 6.553], [-7.09, 2.825, 6.553], [-1.126, 0.458, 6.553], [-7.09, 0.458, 6.553], [-5.156, 1.642, 6.723], [-11.121, 1.642, 6.723], [-3.69, 4.925, 6.557], [-9.654, 4.925, 6.557], [-4.838, 6.108, 6.553], [-10.803, 6.108, 6.553], [-4.839, 3.742, 6.553], [-10.803, 3.742, 6.553], [-3.259, 1.642, 7.901], [-9.224, 1.642, 7.901], [-2.705, 4.925, 7.901], [-8.669, 4.925, 7.901], [-0.346, 4.925, 8.747], [-6.311, 4.925, 8.747], [-5.618, 1.642, 8.747], [-11.582, 1.642, 8.747], [-3.728, 1.642, 9.956], [-9.692, 1.642, 9.956], [-5.218, 4.925, 9.956], [-11.183, 4.925, 9.956], [-4.144, 6.139, 9.956], [-10.108, 6.139, 9.956], [-4.144, 3.711, 9.956], [-10.108, 3.711, 9.956], [-2.236, 4.925, 9.956], [-8.201, 4.925, 9.956], [-0.745, 1.642, 9.956], [-6.71, 1.642, 9.956], [-1.82, 2.856, 9.956], [-7.784, 2.856, 9.956], [-1.82, 0.427, 9.956], [-7.784, 0.427, 9.956], [-0.33, 4.916, 11.177], [-6.297, 4.934, 11.173], [-5.634, 1.652, 11.177], [-11.597, 1.632, 11.173], [-3.314, 1.632, 12.011], [-9.252, 1.652, 12.013], [-2.65, 4.934, 12.011], [-8.643, 4.916, 12.016], [-0.766, 4.91, 13.217], [-6.711, 4.936, 13.268], [-1.145, 2.848, 13.177], [-7.12, 2.852, 13.302], [-2.236, 1.647, 13.231], [-8.195, 1.631, 13.246], [-1.184, 0.411, 13.24], [-7.072, 0.455, 13.24], [-5.201, 1.657, 13.215], [-11.185, 1.631, 13.265], [-3.732, 4.921, 13.229], [-9.701, 4.935, 13.249], [-4.784, 6.156, 13.238], [-10.825, 6.112, 13.245], [-4.822, 3.72, 13.172], [-10.776, 3.715, 13.299], [-3.345, 1.718, 14.408], [-9.343, 1.546, 14.384], [-2.626, 4.856, 14.409], [-8.557, 5.017, 14.39], [-14.524, 8.66, 16.395], [-13.603, 12.915, 16.562], [-12.783, 10.517, 16.547], [-17.076, 9.169, 16.528], [-16.239, 6.783, 16.588], [-15.328, 11.048, 16.39], [-19.562, 9.627, 16.584], [-18.747, 7.24, 16.531], [-17.905, 11.492, 16.031], [-22.202, 10.075, 16.596], [-21.304, 7.771, 16.412], [-20.468, 11.945, 16.419], [-23.859, 8.217, 16.031], [-23.038, 12.452, 16.516], [-14.202, 10.116, 18.724], [-13.343, 7.786, 18.689], [-12.496, 11.997, 18.761], [-16.745, 10.605, 18.672], [-15.909, 8.251, 18.754], [-15.053, 12.471, 18.77], [-19.298, 11.066, 18.737], [-18.455, 8.714, 18.762], [-17.608, 12.924, 18.776], [-21.871, 11.535, 18.733], [-21.018, 9.186, 18.765], [-20.169, 6.834, 18.689], [-23.575, 9.642, 18.787], [-22.727, 7.317, 18.7], [-13.904, 11.557, 20.986], [-13.052, 9.211, 20.986], [-12.2, 6.866, 20.986], [-16.46, 12.026, 20.986], [-15.608, 9.68, 20.986], [-14.756, 7.335, 20.986], [-19.016, 12.495, 20.986], [-18.164, 10.149, 20.986], [-17.312, 7.804, 20.986], [-21.572, 12.964, 20.986], [-20.72, 10.618, 20.986], [-19.868, 8.273, 20.986], [-23.276, 11.088, 20.986], [-22.424, 8.742, 20.986], [-14.472, 8.742, 23.174], [-13.62, 12.964, 23.174], [-12.768, 10.618, 23.174], [-17.028, 9.211, 23.174], [-16.176, 6.866, 23.174], [-15.324, 11.088, 23.174], [-19.584, 9.68, 23.174], [-18.732, 7.335, 23.174], [-17.88, 11.556, 23.174], [-22.14, 10.149, 23.174], [-21.288, 7.804, 23.174], [-20.436, 12.026, 23.174], [-23.844, 8.273, 23.174], [-22.992, 12.495, 23.174]]}, "run_times": ["search of a film's placings with PET-MAD (128 atoms): 104 s on 16 vCPUs (AMD EPYC).", "r²SCAN+rVV10 relaxation of a slab, 5 runs (56 to 128 atoms): 33 to 461 s each on 16 vCPUs (AMD EPYC, Intel Xeon).", "r²SCAN+rVV10 levels of a slab (128 atoms): 87 s on 16 vCPUs (AMD EPYC)."]}